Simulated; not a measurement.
{"formula": "As2TeSeI2", "space_group": "Pm", "property": "Bader charges", "method": {"name": "r²SCAN+rVV10, with Bader's analysis of the density", "program": "our DFT code", "known_error": "In our tests on over 100 crystals, our DFT code's and VASP's mean charges of an element differed by 0.01 e in the median, and by about 0.3 e at most, in perchlorates, where our DFT code's match a calculation with all the electrons."}, "notes": ["Sites are numbered by element in the order of the structure's list, and are given only where an element's atoms differ by 0.05 e or more.", "A Bader charge is not an oxidation state: in a salt it's usually smaller, and in an alloy it also counts how the atoms share the space.", "Our own script averages the atoms' charges, and gives any maximum of the density on a bond between two like atoms of a non-metal or metalloid to those atoms.", "The values leave out spin–orbit coupling.", "The remaining notes are on the crystal's structure and ground state.", "The gap in r²SCAN+rVV10 is typically 20 to 30% too narrow, by our tests.", "With spin–orbit coupling a gap in r²SCAN+rVV10 is usually too narrow, so it needn't be nearer the real one than the gap without."], "structure": {"cell": {"a": 6.989, "b": 3.975, "c": 6.822, "beta": 91.26}, "sites": [["As", "1a", 0, 0, 0], ["As", "1b", 0.441, 0.5, 1.0039], ["Te", "1a", 0.3048, 0, 0.25], ["Se", "1b", 0.1421, 0.5, 0.7942], ["I", "1a", 0.6221, 0, 0.7273], ["I", "1b", 0.8211, 0.5, 0.2696]], "relaxed_in": "r²SCAN+rVV10", "starting_structure": "a calculated one from the Open Quantum Materials Database"}, "values": {"mean_charges_e": {"As": 0.49, "Te": -0.02, "Se": -0.38, "I": -0.29}, "charges_of_unlike_sites_e": {"As1": 0.52, "As2": 0.46}, "mean_basin_volumes_Å3": {"As": 19.3, "Te": 36.9, "Se": 32.1, "I": 40.9}}, "ground_state": {"method": "r²SCAN+rVV10", "program": "our DFT code", "energy_above_hull_meV_per_atom": 10, "magnetic_order": "none"}, "run_times": {"this_property": ["Our DFT code, r²SCAN+rVV10 single point with Bader charges (6 atoms, 192 k-points): 56 s on 4 vCPUs (Intel Xeon)."]}}